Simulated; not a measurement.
{"material": "amorphous Hf₀.₉Ca₀.₁O₁.₉ on 4H-SiC", "family": "amorphous insulators on GaN and silicon carbide", "design": {"channel": "4H-SiC", "host": "Hf", "guest": "Ca", "share": 0.1, "nitrogen": 0}, "what": "one cell of amorphous Hf₀.₉Ca₀.₁O₁.₉", "formula": "Ca3Hf31O65", "method": "Quenched from the melt with the learned potential PET-MAD, which also gave the vibrations, and relaxed with its cell in r²SCAN (our DFT code). The gap with vibrations is from one snapshot, so its difference from the gap at rest is noisy. A gap is at Γ. It passes over one filled level for every 20 anions, and up to as many empty ones that are spread over fewer than ten atoms. The optical permittivity is from r²SCAN in VASP.", "check_against_measurements": {"summary": "Barriers for holes were compared with 18 photoemission values from three groups, mostly of simple oxides on GaN. A change of insulator within one group's values was 0.63 eV off, against 1.03 eV for predicting no change, but among the metal oxides alone it was hardly better than predicting no change. Barriers for electrons failed the same check (1.6 eV off, no better than no change), and oxynitrides, the interface's own dipole and the other properties are unchecked.", "properties": {"barrier for holes": {"bar": "missed, with an error in a change of 0.63 eV, where 0.5 was allowed and predicting no change gives 1.03", "least_change_taken_as_resolved": "0.65 eV"}}, "failed": {"barrier for electrons": "an error in a change of 1.63 eV, against a bar of 0.50 and 1.60 for predicting no change"}}, "known_limit": "Against 12 measured cases on GaN and SiC, ten of this method's conduction edges were within about 0.8 eV, as often high as low. MgO's was about 3 eV too low, and that of an oxide of Al and Ti 1.5 eV too high. So a change in the barrier for electrons between insulators was no better than predicting none.", "caveats": ["By our own rule, a cell is partly crystallised if its cations' strongest Bragg peak is over half a perfect crystal's. Glassy ones have 0.15 to 0.4 of it, and some lie between.", "The hybrid's gaps of these glasses can miss those of real films by about 2 eV either way. Silica's is 9.9 eV against a measured 8.9 (Afanas'ev and Stesmans, 2000), and MgO's barriers on GaN are 2.3 eV for holes and 0.1 for electrons, against a measured 1.2 and 2.8 (Supardan and colleagues, 2019)."], "quench_ps": 14.1, "partly_crystallised": false, "density_g_cm3": 8.41, "optical_permittivity_zz": 4.01, "gap_ev": {"r2scan": 4.831, "hse06": 5.884, "dielectric_dependent_pbe0": 6.629, "dielectric_dependent_pbe0_with_vibrations": 6.457}, "cations": {"Ca": {"anions_around": 6.667, "median_bond_angstrom": 2.401}, "Hf": {"anions_around": 6.097, "median_bond_angstrom": 2.087}}, "largest_force_left_ev_angstrom": 0.034, "structure_from_learned_potential": {"lattice_angstrom": [[10.956, 0.0, 0.0], [0.0, 10.956, 0.0], [0.0, 0.0, 10.956]], "sites_fractional": [["O", 0.094, 0.8375, 0.0549], ["Hf", 0.8385, 0.7665, 0.7359], ["O", 0.9517, 0.3748, 0.6036], ["O", 0.0409, 0.0568, 0.4185], ["Hf", 0.9064, 0.9344, 0.4016], ["Hf", 0.0805, 0.7566, 0.5734], ["O", 0.5113, 0.6037, 0.4657], ["Hf", 0.5642, 0.9231, 0.7188], ["O", 0.2801, 0.2724, 0.8714], ["O", 0.4156, 0.8038, 0.7101], ["Hf", 0.5747, 0.9566, 0.375], ["O", 0.5669, 0.582, 0.9772], ["O", 0.769, 0.6117, 0.8316], ["O", 0.8389, 0.6629, 0.1143], ["O", 0.4215, 0.0431, 0.0269], ["Hf", 0.2178, 0.9689, 0.4013], ["Hf", 0.3809, 0.919, 0.1524], ["Hf", 0.4386, 0.2195, 0.4677], ["O", 0.9303, 0.7509, 0.9023], ["Hf", 0.1143, 0.0369, 0.0542], ["O", 0.7095, 0.3068, 0.7089], ["O", 0.6411, 0.355, 0.2127], ["O", 0.5372, 0.1346, 0.3275], ["Ca", 0.637, 0.7308, 0.1519], ["O", 0.3807, 0.4061, 0.0729], ["O", 0.2901, 0.1216, 0.4596], ["O", 0.7443, 0.4063, 0.9573], ["O", 0.9126, 0.1872, 0.8444], ["O", 0.6075, 0.0935, 0.8244], ["Hf", 0.5625, 0.4584, 0.3562], ["O", 0.7538, 0.0333, 0.3592], ["O", 0.0822, 0.8392, 0.7439], ["Hf", 0.6402, 0.4791, 0.7948], ["O", 0.8961, 0.8229, 0.5509], ["O", 0.4111, 0.7482, 0.0964], ["O", 0.3883, 0.3809, 0.3883], ["O", 0.5333, 0.3421, 0.8874], ["O", 0.1952, 0.6232, 0.7473], ["O", 0.8862, 0.2018, 0.1989], ["Hf", 0.0414, 0.224, 0.5163], ["Hf", 0.7205, 0.206, 0.2935], ["Hf", 0.3481, 0.579, 0.1495], ["Ca", 0.0552, 0.6902, 0.2437], ["O", 0.9612, 0.6328, 0.6631], ["O", 0.2155, 0.9989, 0.2064], ["O", 0.7285, 0.8835, 0.0312], ["Hf", 0.1084, 0.2047, 0.8227], ["O", 0.5617, 0.9324, 0.181], ["Hf", 0.7778, 0.3747, 0.5465], ["Hf", 0.4393, 0.2107, 0.8023], ["O", 0.7053, 0.5233, 0.626], ["O", 0.6272, 0.3023, 0.4503], ["O", 0.665, 0.767, 0.657], ["O", 0.0575, 0.5645, 0.9771], ["O", 0.5221, 0.5543, 0.206], ["O", 0.3984, 0.0389, 0.7435], ["O", 0.7316, 0.5218, 0.4016], ["Hf", 0.9818, 0.3622, 0.2512], ["Hf", 0.26, 0.924, 0.7454], ["O", 0.118, 0.1392, 0.6576], ["O", 0.6942, 0.1619, 0.0697], ["O", 0.177, 0.3716, 0.5543], ["Ca", 0.3637, 0.6361, 0.6045], ["O", 0.863, 0.156, 0.5734], ["O", 0.4838, 0.5731, 0.7599], ["O", 0.6695, 0.7957, 0.3716], ["O", 0.9361, 0.0323, 0.0363], ["Hf", 0.0875, 0.4903, 0.6666], ["Hf", 0.7829, 0.1338, 0.7296], ["O", 0.9108, 0.8539, 0.2435], ["O", 0.281, 0.592, 0.9728], ["O", 0.2585, 0.6205, 0.2971], ["O", 0.0883, 0.3915, 0.8243], ["O", 0.2829, 0.8183, 0.8952], ["Hf", 0.5643, 0.4148, 0.0534], ["O", 0.8585, 0.308, 0.3858], ["Hf", 0.8601, 0.2338, 0.022], ["O", 0.561, 0.003, 0.5509], ["Hf", 0.4382, 0.7032, 0.8861], ["O", 0.4476, 0.2726, 0.6391], ["O", 0.1712, 0.0364, 0.8831], ["O", 0.9279, 0.4, 0.0793], ["O", 0.0822, 0.8252, 0.3992], ["O", 0.1137, 0.2877, 0.3496], ["Hf", 0.8729, 0.5555, 0.9783], ["Hf", 0.8974, 0.8504, 0.0617], ["Hf", 0.6027, 0.0119, 0.005], ["Hf", 0.1966, 0.4613, 0.3853], ["O", 0.7739, 0.9463, 0.7511], ["Hf", 0.6731, 0.6673, 0.5008], ["O", 0.0192, 0.5148, 0.3433], ["O", 0.0894, 0.2246, 0.0221], ["O", 0.5466, 0.8536, 0.8969], ["O", 0.169, 0.5997, 0.5193], ["O", 0.3891, 0.9063, 0.3423], ["Hf", 0.1255, 0.7182, 0.8956], ["O", 0.1714, 0.4415, 0.1703], ["Hf", 0.1957, 0.4139, 0.9918], ["O", 0.2338, 0.8748, 0.5657]]}, "structure_after_r2scan": {"lattice_angstrom": [[10.925, 0.524, 0.257], [0.524, 10.63, 0.075], [0.257, 0.075, 11.414]], "sites_fractional": [["O", 0.0947, 0.8189, 0.042], ["Hf", 0.8309, 0.7566, 0.746], ["O", 0.9562, 0.3816, 0.5819], ["O", 0.039, 0.0693, 0.4052], ["Hf", 0.9192, 0.9403, 0.3745], ["Hf", 0.0745, 0.7712, 0.5545], ["O", 0.493, 0.5945, 0.5032], ["Hf", 0.5349, 0.9351, 0.6973], ["O", 0.2621, 0.2862, 0.8802], ["O", 0.4061, 0.8331, 0.6555], ["Hf", 0.576, 0.9659, 0.3685], ["O", 0.5543, 0.5709, 0.0181], ["O", 0.7667, 0.6122, 0.8471], ["O", 0.8578, 0.6502, 0.1003], ["O", 0.4389, 0.0665, 0.0183], ["Hf", 0.215, 0.9758, 0.3862], ["Hf", 0.4004, 0.9539, 0.1541], ["Hf", 0.429, 0.2101, 0.4844], ["O", 0.9477, 0.727, 0.8917], ["Hf", 0.1062, 0.0124, 0.0457], ["O", 0.7096, 0.3098, 0.7087], ["O", 0.6317, 0.3623, 0.2213], ["O", 0.5289, 0.1536, 0.3311], ["Ca", 0.671, 0.7258, 0.1868], ["O", 0.398, 0.4098, 0.1039], ["O", 0.2734, 0.1265, 0.4683], ["O", 0.7508, 0.3979, 0.9514], ["O", 0.9062, 0.1808, 0.8473], ["O", 0.6039, 0.0967, 0.8014], ["Hf", 0.5457, 0.4655, 0.3736], ["O", 0.7491, 0.0331, 0.3673], ["O", 0.1072, 0.812, 0.729], ["Hf", 0.6573, 0.4736, 0.7997], ["O", 0.9046, 0.8521, 0.526], ["O", 0.4096, 0.7832, 0.0901], ["O", 0.3812, 0.384, 0.3999], ["O", 0.5242, 0.3511, 0.8838], ["O", 0.1973, 0.5624, 0.77], ["O", 0.8728, 0.1893, 0.201], ["Hf", 0.062, 0.2152, 0.527], ["Hf", 0.72, 0.2159, 0.3125], ["Hf", 0.385, 0.6, 0.1515], ["Ca", 0.0604, 0.6808, 0.2197], ["O", 0.96, 0.6479, 0.6519], ["O", 0.214, 0.0037, 0.1902], ["O", 0.7214, 0.8624, 0.0165], ["Hf", 0.0944, 0.2128, 0.8367], ["O", 0.58, 0.9449, 0.1851], ["Hf", 0.7797, 0.3709, 0.5447], ["Hf", 0.433, 0.2235, 0.7999], ["O", 0.7243, 0.5334, 0.6386], ["O", 0.6254, 0.303, 0.4635], ["O", 0.6725, 0.7916, 0.6517], ["O", 0.0833, 0.5498, 0.9955], ["O", 0.5225, 0.6032, 0.2555], ["O", 0.3787, 0.0553, 0.7506], ["O", 0.7157, 0.5204, 0.4184], ["Hf", 0.9902, 0.3505, 0.2512], ["Hf", 0.2415, 0.9403, 0.7213], ["O", 0.1243, 0.1256, 0.679], ["O", 0.6782, 0.1782, 0.033], ["O", 0.1833, 0.361, 0.5679], ["Ca", 0.3519, 0.6264, 0.6475], ["O", 0.8761, 0.1631, 0.5826], ["O", 0.5045, 0.5948, 0.7789], ["O", 0.6571, 0.7893, 0.3871], ["O", 0.9229, 0.0194, 0.033], ["Hf", 0.0758, 0.4852, 0.6695], ["Hf", 0.7947, 0.1281, 0.7329], ["O", 0.9021, 0.8474, 0.2253], ["O", 0.2997, 0.6034, 0.9889], ["O", 0.2511, 0.5879, 0.2686], ["O", 0.0182, 0.3992, 0.8214], ["O", 0.2963, 0.7976, 0.8526], ["Hf", 0.5798, 0.3765, 0.0492], ["O", 0.8566, 0.3064, 0.3842], ["Hf", 0.8616, 0.2241, 0.0274], ["O", 0.5334, 0.0342, 0.5376], ["Hf", 0.4555, 0.712, 0.9107], ["O", 0.4359, 0.2876, 0.6443], ["O", 0.166, 0.0237, 0.8824], ["O", 0.9139, 0.3933, 0.0915], ["O", 0.0961, 0.8261, 0.3721], ["O", 0.1183, 0.2916, 0.3696], ["Hf", 0.8983, 0.5328, 0.9678], ["Hf", 0.8949, 0.8334, 0.0452], ["Hf", 0.6133, 0.014, 0.9738], ["Hf", 0.194, 0.4568, 0.3964], ["O", 0.8112, 0.9422, 0.7751], ["Hf", 0.6488, 0.6657, 0.5203], ["O", 0.0211, 0.5128, 0.3251], ["O", 0.0598, 0.2005, 0.0137], ["O", 0.5438, 0.8648, 0.8707], ["O", 0.1699, 0.5996, 0.5242], ["O", 0.3943, 0.9251, 0.3345], ["Hf", 0.1456, 0.6997, 0.8885], ["O", 0.1557, 0.3641, 0.1561], ["Hf", 0.2317, 0.4183, 0.0142], ["O", 0.2044, 0.8995, 0.5483]]}, "run_times": ["r²SCAN and HSE06 on the channel's crystal in our DFT code (8 atoms): 8 s on 16 vCPUs (Intel Xeon).", "melt, quench and vibrations of the glass with PET-MAD, 6 runs (99 atoms): 1,165 to 2,119 s each on 4 vCPUs (AMD EPYC, Intel Xeon).", "r²SCAN relaxation of the glass in our DFT code, 6 runs (99 atoms): 106 to 568 s each on 16 vCPUs (AMD EPYC, Intel Xeon).", "levels of the glass in our DFT code, once with HSE06 and twice with dielectric-dependent PBE0, 6 runs (99 atoms): 459 to 1,024 s each on 16 vCPUs (AMD EPYC, Intel Xeon).", "melt and quench of the insulator on the channel with PET-MAD, 10 runs (273 atoms): 563 to 1,640 s each on 16 vCPUs (AMD EPYC, Intel Xeon).", "r²SCAN relaxation of the stack in our DFT code, 10 runs (369 atoms): 246 to 694 s each on 16 vCPUs (AMD EPYC, Intel Xeon)."]}